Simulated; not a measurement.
{"formula": "LiSrLa3MnO8", "space_group": "Amm2", "property": "electric field gradients and quadrupole couplings", "method": {"name": "r²SCAN+U (U = 1.7 eV on Mn)", "program": "dft", "known_error": "In our tests on 74 crystals, none a known magnet or with a U, 83 quadrupole couplings lay typically 10% from the measured ones, but small ones can be far off, and in four salts with nearly degenerate d orbitals Fe's Mössbauer splittings were mostly 1.6 to 3 times too large."}, "notes": ["The gradients are for atoms at rest. Vzz is the tensor's principal value of largest size. A coupling is the size of eQVzz/h, for the isotope's tabulated quadrupole moment Q (Stone, IAEA, INDC(NDS)-0833, 2021). A site's number counts its element's sites in the structure's order.", "The gradients are those of the magnetic state, whose order, uneven filling of the orbitals or slight distortion can give a site a gradient or an asymmetry that the structure's symmetry forbids. Where it makes a site's atoms differ, the largest is given. An NQR line leaves out the hyperfine field of that order, which would split it.", "The remaining notes are on the crystal's structure and ground state.", "In our tests on oxides, the gap in r²SCAN with a U missed measured ones by 0.5 eV on average, and was about as often too wide as too narrow.", "r²SCAN+U can choose the wrong magnetic order, or give one to a crystal that really has none."], "caution": "Some of these results are doubtful; see the notes after them.", "values": {"sites": {"Li": {"Vzz_1e21_V_per_m2": 0.071, "asymmetry": 0.51, "isotope": "7Li", "quadrupole_coupling_size_MHz": 0.069, "highest_NQR_line_MHz": 0.036}, "Sr": {"Vzz_1e21_V_per_m2": -1.11, "asymmetry": 0.85, "isotope": "87Sr", "quadrupole_coupling_size_MHz": 8.2, "highest_NQR_line_MHz": 1.28}, "La1": {"Vzz_1e21_V_per_m2": -18.0, "asymmetry": 0.06, "isotope": "139La", "quadrupole_coupling_size_MHz": 89.9, "highest_NQR_line_MHz": 19.3}, "La2": {"Vzz_1e21_V_per_m2": -16.7, "asymmetry": 0.08, "isotope": "139La", "quadrupole_coupling_size_MHz": 83.1, "highest_NQR_line_MHz": 17.8}, "La3": {"Vzz_1e21_V_per_m2": -4.52, "asymmetry": 0.02, "isotope": "139La", "quadrupole_coupling_size_MHz": 22.5, "highest_NQR_line_MHz": 4.82}, "Mn": {"Vzz_1e21_V_per_m2": 9.05, "asymmetry": 0.01, "Vzz_axis": "along c (towards a neighbouring O)", "isotope": "55Mn", "quadrupole_coupling_size_MHz": 72.2, "highest_NQR_line_MHz": 21.7}, "O1": {"Vzz_1e21_V_per_m2": -3.36, "asymmetry": 0.01, "isotope": "17O", "quadrupole_coupling_size_MHz": 2.08, "highest_NQR_line_MHz": 0.624}, "O2": {"Vzz_1e21_V_per_m2": -3.87, "asymmetry": 0.36, "isotope": "17O", "quadrupole_coupling_size_MHz": 2.4, "highest_NQR_line_MHz": 0.702}, "O3": {"Vzz_1e21_V_per_m2": 5.41, "asymmetry": 0.18, "isotope": "17O", "quadrupole_coupling_size_MHz": 3.35, "highest_NQR_line_MHz": 0.997}, "O4": {"Vzz_1e21_V_per_m2": 5.8, "asymmetry": 0.15, "isotope": "17O", "quadrupole_coupling_size_MHz": 3.59, "highest_NQR_line_MHz": 1.07}, "O5": {"Vzz_1e21_V_per_m2": 4.15, "asymmetry": 0.43, "isotope": "17O", "quadrupole_coupling_size_MHz": 2.57, "highest_NQR_line_MHz": 0.746}}}, "structure": {"cell": {"a": 5.389, "b": 5.373, "c": 12.629}, "sites": [["Li", "2a", 0, 0, 0], ["Sr", "2b", 0.5, 0, 0.1306], ["La", "2a", 0, 0, 0.3502], ["La", "2a", 0, 0, 0.6263], ["La", "2b", 0.5, 0, 0.8563], ["Mn", "2b", 0.5, 0, 0.4903], ["O", "2a", 0, 0, 0.1697], ["O", "2a", 0, 0, 0.8071], ["O", "2b", 0.5, 0, 0.3326], ["O", "2b", 0.5, 0, 0.6507], ["O", "8f", 0.257, 0.2443, 0.4868]], "relaxed_in": "r²SCAN+U (U = 1.7 eV on Mn)", "starting_structure": "a calculated one from the Materials Project"}, "ground_state": {"method": "r²SCAN+U", "program": "dft", "energy_above_hull_meV_per_atom": 5, "magnetic_order": "antiferromagnetic"}, "notes_on_the_results": {"notes": ["By Löwdin's projections, Mn's d orbitals hold 5.03 electrons, and dxy + dx²−y² − (dxz + dyz)/2 − dz² is +0.07, with z along the axis of Vzz. These counts move charge from anions to cations, so they compare only between sites with like neighbours, and to about 0.03 electron. A positive imbalance makes Vzz more positive, but uneven p orbitals, which aren't counted, often outweigh it.", "Where the asymmetry is near 1, Vzz's sign and axis say little.", "The remaining notes are on the crystal's structure and ground state.", "The crystal lies 5 meV per atom above another structure of this formula, one from the Materials Project in space group Cmcm."]}, "run_times": {"this_property": ["r²SCAN+U single point with electric field gradients (28 atoms, 150 k-points, spin-polarised): 2.8 min on 16 vCPUs (Intel Xeon).", "r²SCAN+U single point (28 atoms, 150 k-points, spin-polarised): 3.4 min on 16 vCPUs (Intel Xeon).", "Together these used 99 vCPU-minutes."]}}